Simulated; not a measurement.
{"material": "amorphous Sn₆₆Zn₃₄ oxide", "nominal_atomic_percent": {"O": 62.41, "Sn": 24.81, "Zn": 12.78}, "how_its_cells_were_made": "The learned potential PET-MAD-S 1.6 cooled 6 melts of about 101 atoms (starting temperature 3400 to 3700 K) at 74 to 82 K/ps, with its pressure corrected to DFT's, to 45% of their starting temperature, and then to 300 K in a few ps. VASP, in r²SCAN+rVV10 without spin, then relaxed each glass's atoms and volume at 0 K. Springs kept the hot anions from pairing. So fast a quench leaves more disorder than a real glass has, and the composition may really crystallise or unmix.", "cell": "Number 3 of 6. One cell's values scatter about the glass's.", "atoms_in_the_cell": {"O": 63, "Sn": 25, "Zn": 13}, "structure": {"method": "A learned potential's quench, last relaxed in r²SCAN+rVV10 by our DFT code.", "cubic_cell_side_angstrom": 10.84, "positions_angstrom": {"O": [[5.04, 9.72, 5.79], [4.38, 7.21, 1.52], [1.57, 4.94, 8.47], [3.85, 0.11, 8.19], [8.12, 2.15, 6.49], [8.92, 3.4, 1.78], [7.15, 5.5, 2.51], [2.3, 8.74, 6.75], [10.74, 0.1, 6.21], [4.77, 1.99, 10.3], [4.42, 3.58, 7.75], [5.93, 1.05, 7.46], [7.71, 10.27, 5.5], [10.68, 7.12, 8.76], [5.15, 6.12, 9.67], [4.27, 4.98, 3.52], [6.92, 3.76, 8.37], [4.89, 2.21, 5.34], [9.07, 10.76, 3.56], [2.29, 0.68, 0.63], [0.96, 8.97, 1.21], [2.32, 7.53, 9.35], [9.13, 8.5, 2.41], [9.92, 6.1, 0.96], [6.79, 4.31, 5.25], [8.78, 7.69, 5.08], [2.31, 1.54, 6.74], [10.11, 0.71, 1.06], [6.89, 9.66, 8.75], [1.26, 10.3, 8.91], [7.87, 6.5, 10.17], [0.95, 0.8, 3.04], [0.74, 8.93, 3.88], [0.01, 2.97, 6.98], [2.03, 3.98, 5.5], [3.58, 4.29, 10.58], [1.26, 6.38, 3.5], [4.4, 9.65, 10.31], [7.09, 0.82, 10.64], [8.97, 4.93, 6.98], [0.94, 3.36, 0.76], [3.67, 7.51, 4.09], [9.46, 2.48, 4.18], [6.24, 8.5, 3.01], [0.33, 6.16, 6.05], [6.01, 6.93, 5.2], [6.59, 3.81, 0.31], [9.21, 5.16, 4.42], [7.5, 7.04, 7.66], [1.82, 6.52, 0.92], [0.56, 3.85, 3.32], [9.76, 1.32, 8.9], [9.39, 4.31, 9.69], [3.69, 2.4, 2.11], [3.22, 6.22, 6.53], [5.23, 0.27, 1.92], [3.34, 9.46, 2.25], [1.74, 2.45, 9.14], [6.66, 8.47, 0.27], [9.74, 9.27, 10.46], [2.99, 0.13, 4.56], [4.72, 8.2, 7.98], [6.49, 2.55, 2.99]], "Sn": [[10.83, 4.19, 5.31], [6.07, 1.94, 1.15], [7.77, 6.08, 5.8], [5.14, 9.16, 1.35], [10.55, 9.99, 2.42], [2.44, 3.49, 7.38], [2.76, 2.54, 0.16], [2.24, 7.81, 2.5], [5.32, 4.12, 9.54], [6.24, 2.92, 6.68], [1.52, 6.75, 7.57], [7.94, 3.83, 3.56], [0.62, 1.08, 7.87], [7.92, 9.05, 3.91], [10.67, 2.34, 2.23], [5.56, 0.29, 9.35], [2.99, 0.54, 2.58], [8.3, 4.97, 0.65], [5.42, 6.54, 3.19], [4.24, 7.88, 6.01], [6.28, 7.72, 9.23], [9.06, 6.05, 8.6], [9.11, 0.87, 5.36], [3.02, 9.26, 8.74], [4.06, 0.61, 6.2]], "Zn": [[8.87, 0.12, 10.17], [2.75, 5.57, 4.63], [0.7, 10.51, 10.72], [0.39, 7.55, 10.66], [8.56, 8.11, 0.6], [10.62, 7.25, 4.49], [8.96, 2.98, 8.11], [1.43, 10.01, 5.33], [3.42, 6.28, 10.7], [0.62, 5.27, 1.93], [4.66, 3.17, 3.68], [6.62, 9.94, 6.93], [0.45, 3.95, 9.77]]}}, "density": {"method": "The volume that VASP's r²SCAN+rVV10 gave after the learned potential's quench.", "known_error": "It was 4% from the measured density (root mean square) in 45 oxide glasses and dense films.", "g_per_cm3": 6.29}, "thermal_conductivity": {"method": "Calculated by the harmonic theory of Allen and Feldman, in r²SCAN+rVV10 without spin, by our plane-wave PAW DFT code. That relaxed the cell's atoms again at its volume, to 0.003 eV/Å, and found its force constants by perturbation theory, at 500 eV and Γ. They were interpolated to 4×4×4 wavevectors, with the long-ranged forces of the Born charges. A mode's diffusivity sums its couplings to the others by the heat flux, and we gave that sum's delta function a Gaussian's standard deviation of 1 meV, which is four spacings of the lower half of the modes. The modes have Bose–Einstein statistics, and the structure is frozen at every temperature. Anharmonicity, the long free paths of sound waves, any electrons' heat and a film's interfaces are left out.", "known_error": "It usually reads low, and it failed its check on films. For about 55 bulk oxide glasses at room temperature, it gave a median 0.8 of the measured value, and 0.65 to 1.1 for eight in ten. About a quarter of those were measured as diffusivities, which we multiplied by our own heat capacities. For 19 oxide and nitride films the median was 0.8 too, but that range was 0.5 to 1.6, and it predicted the changes between one laboratory's films no better than assuming none. In–Zn and In–Ga–Zn oxides read 0.45 to 0.75, and no oxide of Hf or Zr could be checked. Other temperatures are nearly unchecked, and the cold values can be much lower still, as Si₃N₄'s was at 100 K.", "cautions": ["Some of these results are doubtful; see the notes after them."], "at_300_k_w_per_m_k": 0.827, "along_x_y_and_z_at_300_k_w_per_m_k": [0.821, 0.807, 0.852], "by_temperature_w_per_m_k": {"100 K": 0.444, "150 K": 0.594, "200 K": 0.7, "250 K": 0.774, "300 K": 0.827, "400 K": 0.891, "500 K": 0.926, "600 K": 0.947}, "notes_on_the_results": {"cautions": ["In this cell, some interpolated modes away from Γ are imaginary, and are left out."]}}, "dielectric_response": {"method": "Perturbation theory in r²SCAN+rVV10 by our DFT code, on a shifted 2×2×2 mesh, with the ions' part from the harmonic modes at Γ. One soft mode can dominate that part in a cell.", "known_error": "These weren't themselves checked against measurements. In 356 oxide cells both constants were a median 2% above those of a method in VASP, whose static constant erred by about 25% against measured oxides. That one was 1.6 to 1.8 times too high for five of nine films with much La or Zr, and only 0.4 to 0.6 of the four highest measured constants, those of Nb₂O₅, SrTa₂O₆, LaLuO₃ and a bismuth borate.", "electronic_dielectric_constant": 4.23, "static_dielectric_constant": 13.5, "mean_born_charges_e": {"O": -2.07, "Sn": 4.05, "Zn": 2.24}}, "run_times": ["r²SCAN+rVV10 relaxation, perturbation theory with a field and Allen–Feldman sums in our DFT code (101 atoms): 654 s on 16 vCPUs (AMD EPYC)."]}